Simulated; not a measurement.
{"fragment": "H", "formula": "H", "covered_by": "Si*, 24 in the cell, or 15.7 a nm²", "face": "TaSi₂(10-12)", "about": "Part of a network of reactions for the thermal atomic layer deposition of TaSi2 on itself. The slab was cut from the crystal at rev-vdW-DF2's lattice (a = 4.800, c = 6.586 Å), and is 7.6 Å thick, with its lowest 52% of atoms held and Si outermost. In rev-vdW-DF2 it had the lowest surface energy of 24 endings of 6 low-index faces that aren't polar, each in its smallest cell, at chemical potentials midway between those of the film's equilibria with its two neighbouring solids. In rev-vdW-DF2's tests of this slab with Cl, CO and an adatom, a finer k-mesh than the energies' moved an energy of adsorption by up to 0.009 eV (0.6%), a wider cell (where the site was the same) by 0.01 eV (0.7%), and more held layers by 0.06 eV (3.8%), where the percentages are of those energies' mean size.", "method": "Plane-wave PAW DFT in our DFT code. rev-vdW-DF2 made the structures and vibrations, from starts that learned potentials proposed, and r²SCAN+rVV10, optB88-vdW and RPBE are single points on those structures. optB88-vdW is close kin to rev-vdW-DF2, so their agreement shows little. RPBE has no dispersion, so it binds large fragments too weakly, to the slab and to each other. A star marks what is adsorbed. Energies are electronic, with no zero-point energy unless they say so. PET-MAD ran with D3 dispersion. The slab is Ta27Si60, with its lowest 45 atoms held, in a cell of 1.53 nm² by 25 Å, with a dipole correction. Its k-mesh is 2×2 shifted for structures and 3×3 shifted for energies, which are extrapolated from a Gaussian smearing of 0.2 eV. Each energy had a search for lower electronic states. rev-vdW-DF2's also tested for a magnet, and the other methods have spin only where it found one. In a bond or a structure the slab's atoms are marked (s) and the layer's (l), and z is from the slab's highest atom under the layer alone. Atoms count as bonded within 1.22 times the sum of their covalent radii plus 0.1 Å, and hollows of different stacking aren't told apart. Wavenumbers are with the slab held still, so by the reduced mass the stretch of a bond to one of its atoms is too low, by up to about half where that atom is much the lighter. The layer is held still too, so the stretch of a heavy atom's bond to one of its light atoms can be several times too low. The layer serves as the surface. Its atoms stay near their places in the lowest arrangement found in which all touch the slab, and none of the slab's moves by over about 1.8 Å. Each energy is taken against that layer alone. Whatever the equation names is added to the whole layer. Whether such a layer would form, or last at a process's temperature, isn't tested here.", "the_layer_alone_in_rev-vdW-DF2": {"copies_by_their_bonds": {"Si to 1 Si": 7, "Si to 1 Si and 1 Ta": 4, "Si to 2 Si and 1 Ta": 4, "Si to 3 Si and 1 Ta": 3, "no bond to the slab": 2, "Si to 1 Si and 2 Ta": 2, "Si to 3 Si and 2 Ta": 1, "Si to 2 Si and 2 Ta": 1}, "contacts_of_bonding_length_between_copies": {"Si–Si": 36}, "it_rebuilds_the_face": "It moves atoms of the slab by up to about 1.6 Å."}, "known_errors": ["Against 9 binding energies of H, O and small molecules on Ru, Rh and Ir, derived from measurements, the mean absolute error was 0.33 eV (29% of the mean size) in rev-vdW-DF2, 0.49 (43%) in r²SCAN+rVV10, 0.33 (29%) in optB88-vdW and 0.29 (25%) in RPBE. In rev-vdW-DF2, all of them were too strong. RPBE's error is mostly that of NH₃ and two alkanes, which it binds too weakly or not at all. In rev-vdW-DF2, 7 differences between them of over 0.2 eV (0.61 on average) were 25% off, and 100% had the right sign. So rev-vdW-DF2 missed our pass mark (0.2 eV and 25%, with differences under 50% off and 85% right in sign). Trends between faces are barely tested. No measured case had a halogen, a precursor or a large ligand, or was on Mo or a compound.", "That check is of clean faces. Among spectators only two values were checked, water's binding among O on Ru and CO's barrier to burning among O on Rh (with 0.44 of a layer, against the measured 0.5), and the mean absolute error was 0.18 eV (20% of the mean size) in rev-vdW-DF2, 0.33 (37%) in r²SCAN+rVV10, 0.18 (21%) in optB88-vdW and 0.27 (30%) in RPBE. These are too few for a pass.", "A lower arrangement may exist. A fragment that is no step's reactant has seldom had such a start.", "Of 161 random states and tops on covered faces, a search twice as long from another seed found one lower by over 0.1 eV for 29 (18%), by 1.12 eV at most, and only a higher one for 25. It found one for 1 of the 2 that had none.", "In 14 random cases with no spin in the narrower cells, VASP's r²SCAN+rVV10 gave the saddles' heights over their two ends within 0.008 eV of this program's on average (1.0% of their mean size), and 0.04 eV at worst."], "search": "The learned potential PET-MAD relaxed 32 starts. Another learned potential relaxed the lowest again, with more starts. DFT relaxed 3 of the proposed structures.", "reaction": "0.5 H2(g) → H*", "its_energy_eV": {"covered": {"rev-vdW-DF2": -0.55, "r²SCAN+rVV10": -0.69, "optB88-vdW": -0.57, "RPBE": -0.46, "range": "0.23 eV, 41% of their mean size (0.14 eV without RPBE)", "signs": "agree"}, "clean": {"rev-vdW-DF2": -0.36, "r²SCAN+rVV10": -0.46, "optB88-vdW": -0.33, "RPBE": -0.22}}, "rise_from_the_clean_face_eV": {"rev-vdW-DF2": -0.19, "r²SCAN+rVV10": -0.23, "optB88-vdW": -0.25, "RPBE": -0.25, "range": "0.06 eV, 26% of their mean size (0.06 eV without RPBE)", "signs": "agree"}, "in_rev-vdW-DF2": {"bonded": "H to 1 Si", "bonded_on_the_clean_face": "H to 1 Si and 1 Ta", "bonds_to_the_slab_Å": {"H1–Si(l)": [1.5]}, "bader_charge_e": -0.62, "work_function_eV": {"the_layer_alone": 4.69, "with_it": 4.59}, "wavenumbers_cm-1": "545 559 2044", "structure_Å": "H1 0.00 0.00 3.73; Si(l) 0.36 -0.39 2.32"}, "doubts": ["Some of these results are doubtful; see the notes after them."], "notes_on_the_results": {"doubts": ["The layer itself may not last. In rev-vdW-DF2 a structure of it in which a copy rose out of contact with the slab lay 0.34 eV lower, and was set aside."]}, "run_times": ["a search for a fragment's layers with the learned potential PET-MAD (120 atoms): 3,167 s on 16 vCPUs (AMD EPYC).", "anneals by molecular dynamics, and relaxations with a learned potential, and not DFT (111 atoms): 125 s on one shared H100.", "relaxations with a learned potential, and not DFT, 2 runs (111 to 112 atoms): 2 to 5 s each on one shared H100.", "rev-vdW-DF2 relaxation of a slab in our DFT code, 8 runs (111 to 112 atoms): 98 to 299 s each on 16 vCPUs (AMD EPYC, Intel Xeon).", "rev-vdW-DF2 single point on a slab in our DFT code, with a search for lower electronic states, 4 runs (111 to 112 atoms): 102 to 619 s each on 16 vCPUs (AMD EPYC, Intel Xeon).", "a search for a fragment's poses with the learned potential PET-MAD (112 atoms): 81 s on 16 vCPUs (AMD EPYC).", "r²SCAN+rVV10 single point on a slab in our DFT code, with a search for lower electronic states, 2 runs (111 to 112 atoms): 198 to 226 s each on 16 vCPUs (AMD EPYC, Intel Xeon).", "optB88-vdW single point on a slab in our DFT code, with a search for lower electronic states, 2 runs (111 to 112 atoms): 78 to 121 s each on 16 vCPUs (AMD EPYC, Intel Xeon).", "RPBE single point on a slab in our DFT code, with a search for lower electronic states, 2 runs (111 to 112 atoms): 86 to 93 s each on 16 vCPUs (Intel Xeon).", "rev-vdW-DF2 force constants of an adsorbate by finite differences in our DFT code (112 atoms): 121 s on 16 vCPUs (AMD EPYC)."]}